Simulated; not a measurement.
{"formula": "MgMnS2", "space_group": "R3m", "property": "infrared spectrum", "method": {"name": "r²SCAN, from the harmonic vibrations at Γ and the Born charges, with those charges from Berry phases, and with the electronic permittivity in HSE06", "program": "dft", "known_error": "In our tests of r²SCAN on 200 measured infrared and Raman lines of 41 crystals, half of the frequencies were within 1.6% and nine in ten within 7%, soft ones worst, but no intensity was compared with a measurement; none of those tests was on a magnet."}, "notes": ["In our tests HSE06's electronic permittivity was 5% below the measured one in MnO, and 7 to 25% below PBEsol+U's in four oxides.", "By symmetry, the optical modes are 3A1 + 3E, seen in both Raman and infrared spectra.", "Only a few kinds of bond are examined in naming a mode's motion, so it may also stretch others.", "The magnetic order has less symmetry than the atoms, and the modes are averaged over its domains, so any splitting that it causes is left out.", "The lines are at their harmonic, transverse frequencies. Stability away from Γ wasn't calculated. Intensities are areas, averaged over directions and for a mole of the formula as it's written. A relative one has the largest as 100. Brackets give the direction of the field that is absorbed. Only the main shares of the kinetic energy are given.", "The remaining notes are on the crystal's structure and ground state.", "r²SCAN can choose the wrong magnetic order, or give one to a crystal that really has none."], "caution": "Some of these results are doubtful; see the notes after them.", "values": {"infrared_active_lines": 6, "strongest_line_cm-1": 346, "its_intensity_km_per_mol": 472, "total_intensity_km_per_mol": 1303, "highest_polar_longitudinal_frequency_cm-1": 405, "lines": [{"frequency_cm-1": 75, "symmetry": "E (⊥ c)", "relative_intensity": 0, "raman_active": true, "kinetic_energy": "S 46%, Mn 27%, Mg 27%"}, {"frequency_cm-1": 231, "symmetry": "A1 (∥ c)", "relative_intensity": 5, "raman_active": true, "kinetic_energy": "Mn 48%, S 37%, Mg 15%"}, {"frequency_cm-1": 278, "symmetry": "E (⊥ c)", "relative_intensity": 81, "raman_active": true, "kinetic_energy": "S 65%, Mn 35%", "motion": "stretches Mn–S"}, {"frequency_cm-1": 299, "symmetry": "A1 (∥ c)", "relative_intensity": 29, "raman_active": true, "kinetic_energy": "S 84%", "motion": "stretches Mn–S"}, {"frequency_cm-1": 333, "symmetry": "A1 (∥ c)", "relative_intensity": 62, "raman_active": true, "kinetic_energy": "Mg 66%, S 34%", "motion": "stretches Mg–S"}, {"frequency_cm-1": 346, "symmetry": "E (⊥ c)", "relative_intensity": 100, "raman_active": true, "kinetic_energy": "Mg 56%, S 44%", "motion": "stretches Mg–S"}]}, "structure": {"cell": {"a": 3.968, "c": 19.458}, "sites": [["Mg", "3a", 0, 0, 0], ["Mn", "3a", 0, 0, 0.5], ["S", "3a", 0, 0, 0.3757], ["S", "3a", 0, 0, 0.8737]], "relaxed_in": "r²SCAN", "starting_structure": "a calculated one from the Alexandria database"}, "ground_state": {"method": "r²SCAN", "program": "dft", "energy_above_hull_meV_per_atom": 27, "magnetic_order": "antiferromagnetic"}, "notes_on_the_results": {"notes": ["The second strongest line, at 278 cm⁻¹, is 81% as strong as the strongest, so a small error could make them change places.", "The Born charges, as means over directions and each element's atoms, are 1.97 for Mg, 1.82 for Mn and −1.89 for S.", "The remaining notes are on the crystal's structure and ground state.", "A non-collinear magnetic order, of which none was calculated, is likely to be lower.", "In its magnetic order, a distortion shifts atoms by up to 0.02 Å, which is averaged out in the structure that is given.", "Without a U, the gap in r²SCAN of a compound with moments on an open d shell can be several times too narrow."]}, "run_times": {"this_property": ["r²SCAN finite-difference Γ-point phonons with their ground state (16 atoms, 40 k-points, spin-polarised): 3.6 min on 16 vCPUs (AMD EPYC).", "r²SCAN single point with Berry-phase polarisation, 25 runs (16 atoms, 100 k-points, spin-polarised): 17 to 60 s each on 16 vCPUs, summing to 16 min.", "HSE06 single point (16 atoms, 16 k-points, spin-polarised): 55 s on 16 vCPUs (Intel Xeon).", "HSE06 DFPT permittivity and Born charges with their ground state (16 atoms, 16 k-points, further k-points of its own for the field's response, spin-polarised): 4.8 min on 32 vCPUs (Intel Xeon).", "Together these used 8.1 vCPU-hours."]}}